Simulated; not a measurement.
{"formula": "Sc3CuIn2", "space_group": "P4/mmm", "property": "altermagnetism and spin splitting", "method": {"name": "r²SCAN", "program": "dft", "known_error": "Its classing of a given order agreed with a second analysis for all 137 antiferromagnets in our tests, so it is as sure as the calculated order and structure."}, "notes": ["The remaining notes are on the crystal's structure and ground state.", "r²SCAN can give a metal moments that are too large, or that the real one lacks, and can choose the wrong order."], "structure": {"cell": {"a": 3.292, "c": 11.38}, "sites": [["Sc", "1a", 0, 0, 0], ["Sc", "2g", 0, 0, 0.363], ["Cu", "1d", 0.5, 0.5, 0.5], ["In", "2h", 0.5, 0.5, 0.1822]], "relaxed_in": "r²SCAN", "starting_structure": "a calculated one from the Alexandria database"}, "values": {"is_altermagnet": false, "largest_spin_moment_within_a_sphere_μB": 0.38}, "ground_state": {"method": "r²SCAN", "program": "dft", "energy_above_hull_meV_per_atom": 22, "magnetic_order": "antiferromagnetic"}, "notes_on_the_results": {"notes": ["In the calculated order, spins are parallel out to 10.41 Å, and opposed in all of the Sc1–Sc1 pairs at 11.38 Å and in all at 11.85 Å. An element's sites are numbered as they come in the structure. The real crystal's pattern can be another.", "It isn't an altermagnet, since a translation takes one spin's atoms to the other's, which makes the two spins' bands the same at every k-point. None of the orders that were searched is one."]}}